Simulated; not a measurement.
{"formula": "BaSr3Te4", "space_group": "Pm-3m", "property": "lattice thermal conductivity", "of": {"temperature_K": 300}, "method": {"name": "the phonons' Boltzmann equation with three-phonon, four-phonon and isotope scattering, and wave-like tunnelling between branches, on forces from r²SCAN+rVV10", "program": "The DFT code, phono3py 4.13 and FourPhonon 1.3, with our own scripts for the force constants", "known_error": "In our test of r²SCAN near 300 K on 44 crystals that are bonded in three dimensions, it lay typically 13% above single crystals' measured values and 50% above polycrystals', and one in ten was off by a factor of 2."}, "notes": ["Ba and Sr are ordered here on sites with like surroundings, over which a real sample may mix them at random. The conductivity is the ordered model's. Scattering by disorder is left out, so the disordered alloy's may be several times lower, above all where it mixes unlike masses.", "The conductivity is a mean over directions, for the perfect lattice as it is at 0 K, whether or not that survives to this temperature.", "The force constants were fitted to the forces in 62 randomly displaced supercells, with Born charges found by perturbation theory with r²SCAN.", "The strongest bonds set the cubic forces' share, which says little of a loosely held atom.", "The carriers' medians are weighted by the heat that each mode carries, and that of the free path needn't be the product of the other two. These medians follow whichever modes still carry the heat, so more scattering can raise them.", "Branches are counted from the lowest at each wavevector.", "The phonons' mesh has 1,331 wavevectors, and a listed mode's share of the heat is that of all its equivalent wavevectors together. The modes nearest Γ also stand for the longer waves that the mesh misses, so their shares, and those of the lowest frequencies, depend on the mesh.", "Tunnelling between branches is in the conductivity, and is left out of the shares of the heat and of the medians.", "An element's sites are numbered in the order in which the structure lists them.", "Wavevectors q are in the reciprocal axes of the conventional cell.", "The values leave out spin–orbit coupling.", "The remaining notes are on the crystal's structure and ground state.", "The gap in r²SCAN+rVV10 is typically 20 to 30% too narrow, by our tests.", "With spin–orbit coupling a gap in r²SCAN+rVV10 is usually too narrow, so it needn't be nearer the real one than the gap without."], "values": {"conductivity_W_per_m_K": 7.2, "isotopically_pure_conductivity_W_per_m_K": 7.4, "conductivity_in_100_nm_grains_W_per_m_K": 4.7, "frequency_below_which_heat_is_carried_in_100_nm_grains_cm-1": {"50%": 59, "90%": 88}, "percent_of_heat_by_the_lowest_three_branches_in_100_nm_grains": 39, "lattice_thermal_diffusivity_mm2_per_s": 6.9, "isochoric_heat_capacity_MJ_per_m3_K": 1.05, "heat_carriers": {"median_free_path_nm": 32, "median_speed_km_per_s": 1.7, "median_lifetime_ps": 15, "percent_of_heat_capacity_that_carries_half_the_heat": 6.1}, "frequency_below_which_heat_is_carried_cm-1": {"50%": 51, "90%": 84}, "percent_of_heat_by_frequency_cm-1": {"0 to 10": 9, "10 to 20": 10, "20 to 30": 10, "30 to 40": 10, "40 to 50": 11, "50 to 60": 15, "60 to 70": 12, "70 to 80": 10, "80 to 90": 7, "90 to 100": 2, "over 100": 4}, "percent_of_heat_by_branch": {"1": 28, "2": 16, "3": 11, "4": 7, "5": 5, "6": 5, "7 to 24": 29}, "modes_that_carry_the_most_heat": [{"branch": 1, "at": "q = (1/11, 0, 0)", "equivalent_wavevectors": 6, "frequency_cm-1": 8, "speed_km_per_s": 1.7, "lifetime_ps": 1000, "percent_of_heat": 4.5}, {"branch": 2, "at": "q = (1/11, 0, 0)", "equivalent_wavevectors": 6, "frequency_cm-1": 8, "speed_km_per_s": 1.7, "lifetime_ps": 1000, "percent_of_heat": 4.5}, {"branch": 1, "at": "q = (1/11, 1/11, 0)", "equivalent_wavevectors": 12, "frequency_cm-1": 11, "speed_km_per_s": 1.7, "lifetime_ps": 570, "percent_of_heat": 4.5}, {"branch": 1, "at": "q = (2/11, 1/11, 0)", "equivalent_wavevectors": 24, "frequency_cm-1": 17, "speed_km_per_s": 1.6, "lifetime_ps": 260, "percent_of_heat": 2.9}, {"branch": 3, "at": "q = (1/11, 1/11, 1/11)", "equivalent_wavevectors": 8, "frequency_cm-1": 26, "speed_km_per_s": 3.3, "lifetime_ps": 78, "percent_of_heat": 1.4}, {"branch": 1, "at": "q = (3/11, 1/11, 0)", "equivalent_wavevectors": 24, "frequency_cm-1": 23, "speed_km_per_s": 1.5, "lifetime_ps": 140, "percent_of_heat": 1.2}, {"branch": 3, "at": "q = (1/11, 1/11, 0)", "equivalent_wavevectors": 12, "frequency_cm-1": 22, "speed_km_per_s": 3.5, "lifetime_ps": 32, "percent_of_heat": 1.1}, {"branch": 1, "at": "q = (3/11, 2/11, 0)", "equivalent_wavevectors": 24, "frequency_cm-1": 27, "speed_km_per_s": 1.5, "lifetime_ps": 110, "percent_of_heat": 1.0}], "heat_capacity_weighted_anharmonic_linewidth_percent_of_frequency": 1.0, "cubic_forces_at_classical_thermal_displacements_percent_of_harmonic": 19, "four_phonon_percent_of_heat_carrying_phonons_scattering": 14, "tunnelling_percent_of_conductivity": 4}, "structure": {"cell": {"a": 6.766}, "sites": [["Ba", "1a", 0, 0, 0], ["Sr", "3c", 0, 0.5, 0.5], ["Te", "1b", 0.5, 0.5, 0.5], ["Te", "3d", 0.5, 0, 0]], "relaxed_in": "r²SCAN+rVV10", "starting_structure": "a calculated one from the Alexandria database"}, "ground_state": {"method": "r²SCAN+rVV10", "program": "dft", "energy_above_hull_meV_per_atom": 20, "magnetic_order": "none"}, "notes_on_the_results": {"notes": ["The conductivity would be 22% higher without four-phonon scattering, and 1% lower in the relaxation-time approximation.", "Our own correction for the longest sound waves, which phono3py's mesh samples poorly, gives 7% of the conductivity.", "The grains' walls are taken to scatter every phonon. The conductivity in grains includes 0.26 W/(m K) of tunnelling, which was calculated again with the walls' scattering added to the modes' widths.", "Tunnelling isn't calculated again for the mean values without four-phonon scattering and with one isotope of each element, but is held at 0.26 W/(m K).", "By the fitted force constants, the lowest optical mode at Γ is 44 cm⁻¹, with 53% of its kinetic energy on Te (28% on Te2 and 25% on Te1), 31% on Ba and 16% on Sr; and the lowest mode of the waves that double the cell, at X, is 33 cm⁻¹, moving the atoms mostly across the wavevector, with 50% of its kinetic energy on Te (50% on Te2), 35% on Ba and 14% on Sr. Under 40 cm⁻¹ the fit can be off by tens of cm⁻¹, and can hide a weak instability. A mode can be low because its atoms are heavy, so these shares needn't show which atom is held most loosely.", "A separate calculation of its harmonic spectrum, by frozen waves, found no imaginary mode at its own wavevectors."]}, "run_times": {"this_property": ["Drawing of randomly displaced supercells: 1 s on 4 vCPUs (AMD EPYC).", "r²SCAN+rVV10 single point, 48 runs: from 7 s (32 atoms, 6 k-points) to 23 s (40 atoms, 12 k-points) on 16 vCPUs (AMD EPYC), summing to 11 min.", "r²SCAN+rVV10 single point, 18 runs: from 16 s (24 atoms, 2×2×2 k-mesh) to 25 s (32 atoms, 4 k-points) on 4 vCPUs (AMD EPYC), summing to 6.8 min.", "r²SCAN DFPT permittivity and Born charges with their ground state (8 atoms, 54 k-points, further k-points of its own for the field's response): 34 s on 4 vCPUs (AMD EPYC).", "phono3py and FourPhonon, phonon Boltzmann transport with three-phonon scattering and randomly sampled four-phonon processes, after a fit of force constants to given forces (8 atoms, 1,331 three-phonon q-points): 97 s on 16 vCPUs (AMD EPYC).", "Together these used 3.8 vCPU-hours."]}}